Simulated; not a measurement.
{"series": "dissociative adsorption, as the reaction changes (crystal: GaAs; face: (110); cover of the other sites: none; at two bonded surface atoms (bare Ga and bare Bi))", "what_changes": "the reaction", "about": "These values are gathered from the members' own records, and the series may have further members that aren't given here. A pair of members is compared in the methods that have both. The methods disagree on it if two put it in opposite orders, each by more than any stated margin, and it's otherwise too close to tell if one is within that margin. Signs are counted likewise. A percentage is null where the mean size is within the margin. Agreement between methods doesn't show that they're right.", "quantities": [{"quantity": "the barrier from the lowest earlier minimum on the surface to the saddle, in eV", "methods_and_checks": ["Plane-wave PAW DFT on slabs in the DFT code, with no zero-point terms. A learned potential proposed the structures, r²SCAN+rVV10 converged them, and any other method is a single point on those. This sort of step missed our check against measurements. Against 3 measured activation energies of hydrides' and HCl's sticking on Si(001) and Ge(001), with zero-point terms added and the lowest of our mechanisms for each, r²SCAN+rVV10 was off by 0.33 eV on average (98% of their mean size), and too low in each. On the same structures the error was 0.26 eV (77%) in HSE06-D3(BJ), 0.21 eV (62%) in rev-vdW-DF2, 0.19 eV (57%) in RPBE. An apparent activation energy of sticking is only a rough measure of the saddle's energy from the gas. RPBE has no dispersion term, so can put a state that dispersion binds, as it does a large adsorbed molecule, far too high. The methods' agreement is therefore also counted without it."], "members": [{"member": "AsH₃(g) → AsH₂* + H*", "r²SCAN+rVV10": 1.05, "HSE06-D3(BJ)": 1.13, "rev-vdW-DF2": 0.94, "RPBE": 0.97, "ωB97M-V": 1.37}, {"member": "Ga(CH₃)₃(g) → Ga(CH₃)₂* + CH₃*", "note": "Its own record lists a doubt.", "r²SCAN+rVV10": 0.19, "HSE06-D3(BJ)": 0.18, "rev-vdW-DF2": 0.21, "RPBE": 0.19, "ωB97M-V": 0.23}, {"member": "PH₃(g) → PH₂* + H*", "note": "Its own record lists a doubt.", "r²SCAN+rVV10": 1.62, "HSE06-D3(BJ)": 1.68, "rev-vdW-DF2": 1.49, "RPBE": 1.49, "ωB97M-V": 1.9}], "agreement": {"margin": 0.03, "all methods but RPBE": {"on_each_member's_sign": {"agree": 3, "disagree": 0}, "on_each_pair's_order": {"agree": 3, "disagree": 0}}, "all methods": {"on_each_member's_sign": {"agree": 3, "disagree": 0}, "on_each_pair's_order": {"agree": 3, "disagree": 0}}, "HSE06-D3(BJ) against r²SCAN+rVV10": {"on_each_member's_sign": {"agree": 3, "disagree": 0}, "on_each_pair's_order": {"agree": 3, "disagree": 0}, "mean_difference": 0.0433, "mean_absolute_difference_as_percent_of_the_mean_size": 5.2, "mean_absolute_difference_in_changes_between_members_as_percent_of_their_mean_size": 6.3}, "rev-vdW-DF2 against r²SCAN+rVV10": {"on_each_member's_sign": {"agree": 3, "disagree": 0}, "on_each_pair's_order": {"agree": 3, "disagree": 0}, "mean_difference": -0.0733, "mean_absolute_difference_as_percent_of_the_mean_size": 9.1, "mean_absolute_difference_in_changes_between_members_as_percent_of_their_mean_size": 10.5}, "ωB97M-V against r²SCAN+rVV10": {"on_each_member's_sign": {"agree": 3, "disagree": 0}, "on_each_pair's_order": {"agree": 3, "disagree": 0}, "mean_difference": 0.213, "mean_absolute_difference_as_percent_of_the_mean_size": 22.4, "mean_absolute_difference_in_changes_between_members_as_percent_of_their_mean_size": 19.6}, "RPBE against r²SCAN+rVV10": {"on_each_member's_sign": {"agree": 3, "disagree": 0}, "on_each_pair's_order": {"agree": 3, "disagree": 0}, "mean_difference": -0.07, "mean_absolute_difference_as_percent_of_the_mean_size": 7.3, "mean_absolute_difference_in_changes_between_members_as_percent_of_their_mean_size": 9.1}}}, {"quantity": "the largest rise on the whole way from the reactants to the products, any desorption included, in eV", "methods_and_checks": ["Plane-wave PAW DFT on slabs in the DFT code, with no zero-point terms. A learned potential proposed the structures, r²SCAN+rVV10 converged them, and any other method is a single point on those. This sort of step missed our check against measurements. Against 3 measured activation energies of hydrides' and HCl's sticking on Si(001) and Ge(001), with zero-point terms added and the lowest of our mechanisms for each, r²SCAN+rVV10 was off by 0.33 eV on average (98% of their mean size), and too low in each. On the same structures the error was 0.26 eV (77%) in HSE06-D3(BJ), 0.21 eV (62%) in rev-vdW-DF2, 0.19 eV (57%) in RPBE. An apparent activation energy of sticking is only a rough measure of the saddle's energy from the gas. RPBE has no dispersion term, so can put a state that dispersion binds, as it does a large adsorbed molecule, far too high. The methods' agreement is therefore also counted without it."], "members": [{"member": "AsH₃(g) → AsH₂* + H*", "r²SCAN+rVV10": 1.05, "HSE06-D3(BJ)": 1.13, "rev-vdW-DF2": 0.94, "RPBE": 0.97, "ωB97M-V": 1.37}, {"member": "Ga(CH₃)₃(g) → Ga(CH₃)₂* + CH₃*", "note": "Its own record lists a doubt.", "r²SCAN+rVV10": 0.19, "HSE06-D3(BJ)": 0.18, "rev-vdW-DF2": 0.21, "RPBE": 0.62, "ωB97M-V": 0.23}, {"member": "PH₃(g) → PH₂* + H*", "note": "Its own record lists a doubt.", "r²SCAN+rVV10": 1.62, "HSE06-D3(BJ)": 1.68, "rev-vdW-DF2": 1.49, "RPBE": 1.49, "ωB97M-V": 1.9}], "agreement": {"margin": 0.03, "all methods but RPBE": {"on_each_member's_sign": {"agree": 3, "disagree": 0}, "on_each_pair's_order": {"agree": 3, "disagree": 0}}, "all methods": {"on_each_member's_sign": {"agree": 3, "disagree": 0}, "on_each_pair's_order": {"agree": 3, "disagree": 0}}, "HSE06-D3(BJ) against r²SCAN+rVV10": {"on_each_member's_sign": {"agree": 3, "disagree": 0}, "on_each_pair's_order": {"agree": 3, "disagree": 0}, "mean_difference": 0.0433, "mean_absolute_difference_as_percent_of_the_mean_size": 5.2, "mean_absolute_difference_in_changes_between_members_as_percent_of_their_mean_size": 6.3}, "rev-vdW-DF2 against r²SCAN+rVV10": {"on_each_member's_sign": {"agree": 3, "disagree": 0}, "on_each_pair's_order": {"agree": 3, "disagree": 0}, "mean_difference": -0.0733, "mean_absolute_difference_as_percent_of_the_mean_size": 9.1, "mean_absolute_difference_in_changes_between_members_as_percent_of_their_mean_size": 10.5}, "ωB97M-V against r²SCAN+rVV10": {"on_each_member's_sign": {"agree": 3, "disagree": 0}, "on_each_pair's_order": {"agree": 3, "disagree": 0}, "mean_difference": 0.213, "mean_absolute_difference_as_percent_of_the_mean_size": 22.4, "mean_absolute_difference_in_changes_between_members_as_percent_of_their_mean_size": 19.6}, "RPBE against r²SCAN+rVV10": {"on_each_member's_sign": {"agree": 3, "disagree": 0}, "on_each_pair's_order": {"agree": 3, "disagree": 0}, "mean_difference": 0.0733, "mean_absolute_difference_as_percent_of_the_mean_size": 22.4, "mean_absolute_difference_in_changes_between_members_as_percent_of_their_mean_size": 39.2}}}, {"quantity": "the saddle's energy from the gas, in eV", "methods_and_checks": ["Plane-wave PAW DFT on slabs in the DFT code, with no zero-point terms. A learned potential proposed the structures, r²SCAN+rVV10 converged them, and any other method is a single point on those. This sort of step missed our check against measurements. Against 3 measured activation energies of hydrides' and HCl's sticking on Si(001) and Ge(001), with zero-point terms added and the lowest of our mechanisms for each, r²SCAN+rVV10 was off by 0.33 eV on average (98% of their mean size), and too low in each. On the same structures the error was 0.26 eV (77%) in HSE06-D3(BJ), 0.21 eV (62%) in rev-vdW-DF2, 0.19 eV (57%) in RPBE. An apparent activation energy of sticking is only a rough measure of the saddle's energy from the gas. RPBE has no dispersion term, so can put a state that dispersion binds, as it does a large adsorbed molecule, far too high. The methods' agreement is therefore also counted without it."], "members": [{"member": "AsH₃(g) → AsH₂* + H*", "r²SCAN+rVV10": 0.4, "HSE06-D3(BJ)": 0.29, "rev-vdW-DF2": 0.45, "RPBE": 0.96, "ωB97M-V": 0.71}, {"member": "Ga(CH₃)₃(g) → Ga(CH₃)₂* + CH₃*", "note": "Its own record lists a doubt.", "r²SCAN+rVV10": -0.41, "HSE06-D3(BJ)": -0.55, "rev-vdW-DF2": -0.21, "RPBE": 0.62, "ωB97M-V": -0.41}, {"member": "PH₃(g) → PH₂* + H*", "note": "Its own record lists a doubt.", "r²SCAN+rVV10": 0.82, "HSE06-D3(BJ)": 0.74, "rev-vdW-DF2": 0.86, "RPBE": 1.35, "ωB97M-V": 1.13}], "agreement": {"margin": 0.03, "all methods but RPBE": {"on_each_member's_sign": {"agree": 3, "disagree": 0}, "on_each_pair's_order": {"agree": 3, "disagree": 0}}, "all methods": {"on_each_member's_sign": {"agree": 2, "disagree": 1}, "on_each_pair's_order": {"agree": 3, "disagree": 0}}, "HSE06-D3(BJ) against r²SCAN+rVV10": {"on_each_member's_sign": {"agree": 3, "disagree": 0}, "on_each_pair's_order": {"agree": 3, "disagree": 0}, "mean_difference": -0.11, "mean_absolute_difference_as_percent_of_the_mean_size": 20.2, "mean_absolute_difference_in_changes_between_members_as_percent_of_their_mean_size": 4.9}, "rev-vdW-DF2 against r²SCAN+rVV10": {"on_each_member's_sign": {"agree": 3, "disagree": 0}, "on_each_pair's_order": {"agree": 3, "disagree": 0}, "mean_difference": 0.0967, "mean_absolute_difference_as_percent_of_the_mean_size": 17.8, "mean_absolute_difference_in_changes_between_members_as_percent_of_their_mean_size": 13.0}, "ωB97M-V against r²SCAN+rVV10": {"on_each_member's_sign": {"agree": 3, "disagree": 0}, "on_each_pair's_order": {"agree": 3, "disagree": 0}, "mean_difference": 0.207, "mean_absolute_difference_as_percent_of_the_mean_size": 38.0, "mean_absolute_difference_in_changes_between_members_as_percent_of_their_mean_size": 25.2}, "RPBE against r²SCAN+rVV10": {"on_each_member's_sign": {"agree": 2, "disagree": 1}, "on_each_pair's_order": {"agree": 3, "disagree": 0}, "mean_difference": 0.707, "mean_absolute_difference_as_percent_of_the_mean_size": 130.1, "mean_absolute_difference_in_changes_between_members_as_percent_of_their_mean_size": 40.7}}}, {"quantity": "the adsorption energy, in eV", "methods_and_checks": ["Plane-wave PAW DFT on slabs in the DFT code, with no zero-point terms. A learned potential proposed the structures, r²SCAN+rVV10 converged them, and any other method is a single point on those. This sort of step missed our check against measurements. Against 3 measured activation energies of hydrides' and HCl's sticking on Si(001) and Ge(001), with zero-point terms added and the lowest of our mechanisms for each, r²SCAN+rVV10 was off by 0.33 eV on average (98% of their mean size), and too low in each. On the same structures the error was 0.26 eV (77%) in HSE06-D3(BJ), 0.21 eV (62%) in rev-vdW-DF2, 0.19 eV (57%) in RPBE. An apparent activation energy of sticking is only a rough measure of the saddle's energy from the gas. RPBE has no dispersion term, so can put a state that dispersion binds, as it does a large adsorbed molecule, far too high. The methods' agreement is therefore also counted without it."], "members": [{"member": "AsH₃(g) → AsH₂* + H*", "r²SCAN+rVV10": -0.65, "HSE06-D3(BJ)": -0.83, "rev-vdW-DF2": -0.48, "RPBE": 0.0, "ωB97M-V": -0.66}, {"member": "Ga(CH₃)₃(g) → Ga(CH₃)₂* + CH₃*", "note": "Its own record lists a doubt.", "r²SCAN+rVV10": -0.6, "HSE06-D3(BJ)": -0.73, "rev-vdW-DF2": -0.37, "RPBE": 0.6, "ωB97M-V": -0.56}, {"member": "PH₃(g) → PH₂* + H*", "note": "Its own record lists a doubt.", "r²SCAN+rVV10": -0.81, "HSE06-D3(BJ)": -0.95, "rev-vdW-DF2": -0.63, "RPBE": -0.14, "ωB97M-V": -0.77}], "agreement": {"margin": 0.03, "all methods but RPBE": {"on_each_member's_sign": {"agree": 3, "disagree": 0}, "on_each_pair's_order": {"agree": 3, "disagree": 0}}, "all methods": {"on_each_member's_sign": {"agree": 1, "disagree": 1, "too_close_to_tell": 1}, "on_each_pair's_order": {"agree": 3, "disagree": 0}}, "HSE06-D3(BJ) against r²SCAN+rVV10": {"on_each_member's_sign": {"agree": 3, "disagree": 0}, "on_each_pair's_order": {"agree": 3, "disagree": 0}, "mean_difference": -0.15, "mean_absolute_difference_as_percent_of_the_mean_size": 21.8, "mean_absolute_difference_in_changes_between_members_as_percent_of_their_mean_size": 23.8}, "rev-vdW-DF2 against r²SCAN+rVV10": {"on_each_member's_sign": {"agree": 3, "disagree": 0}, "on_each_pair's_order": {"agree": 3, "disagree": 0}, "mean_difference": 0.193, "mean_absolute_difference_as_percent_of_the_mean_size": 28.2, "mean_absolute_difference_in_changes_between_members_as_percent_of_their_mean_size": 28.6}, "ωB97M-V against r²SCAN+rVV10": {"on_each_member's_sign": {"agree": 3, "disagree": 0}, "on_each_pair's_order": {"agree": 3, "disagree": 0}, "mean_difference": 0.0233, "mean_absolute_difference_as_percent_of_the_mean_size": 4.4, "mean_absolute_difference_in_changes_between_members_as_percent_of_their_mean_size": 23.8}, "RPBE against r²SCAN+rVV10": {"on_each_member's_sign": {"agree": 1, "disagree": 1, "too_close_to_tell": 1}, "on_each_pair's_order": {"agree": 3, "disagree": 0}, "mean_difference": 0.84, "mean_absolute_difference_as_percent_of_the_mean_size": 122.3, "mean_absolute_difference_in_changes_between_members_as_percent_of_their_mean_size": 261.9}}}, {"quantity": "the reaction energy, in eV", "methods_and_checks": ["Plane-wave PAW DFT on slabs in the DFT code, with no zero-point terms. A learned potential proposed the structures, r²SCAN+rVV10 converged them, and any other method is a single point on those. This sort of step missed our check against measurements. Against 3 measured activation energies of hydrides' and HCl's sticking on Si(001) and Ge(001), with zero-point terms added and the lowest of our mechanisms for each, r²SCAN+rVV10 was off by 0.33 eV on average (98% of their mean size), and too low in each. On the same structures the error was 0.26 eV (77%) in HSE06-D3(BJ), 0.21 eV (62%) in rev-vdW-DF2, 0.19 eV (57%) in RPBE. An apparent activation energy of sticking is only a rough measure of the saddle's energy from the gas. RPBE has no dispersion term, so can put a state that dispersion binds, as it does a large adsorbed molecule, far too high. The methods' agreement is therefore also counted without it."], "members": [{"member": "AsH₃(g) → AsH₂* + H*", "r²SCAN+rVV10": -0.1, "HSE06-D3(BJ)": -0.23, "rev-vdW-DF2": 0.01, "RPBE": 0.51, "ωB97M-V": -0.05}, {"member": "Ga(CH₃)₃(g) → Ga(CH₃)₂* + CH₃*", "note": "Its own record lists a doubt.", "r²SCAN+rVV10": -1.11, "HSE06-D3(BJ)": -1.31, "rev-vdW-DF2": -0.88, "RPBE": 0.01, "ωB97M-V": -1.05}, {"member": "PH₃(g) → PH₂* + H*", "note": "Its own record lists a doubt.", "r²SCAN+rVV10": 0.09, "HSE06-D3(BJ)": 0.0, "rev-vdW-DF2": 0.19, "RPBE": 0.67, "ωB97M-V": 0.14}], "agreement": {"margin": 0.03, "all methods but RPBE": {"on_each_member's_sign": {"agree": 1, "disagree": 0, "too_close_to_tell": 2}, "on_each_pair's_order": {"agree": 3, "disagree": 0}}, "all methods": {"on_each_member's_sign": {"agree": 0, "disagree": 1, "too_close_to_tell": 2}, "on_each_pair's_order": {"agree": 3, "disagree": 0}}, "HSE06-D3(BJ) against r²SCAN+rVV10": {"on_each_member's_sign": {"agree": 2, "disagree": 0, "too_close_to_tell": 1}, "on_each_pair's_order": {"agree": 3, "disagree": 0}, "mean_difference": -0.14, "mean_absolute_difference_as_percent_of_the_mean_size": 32.3, "mean_absolute_difference_in_changes_between_members_as_percent_of_their_mean_size": 9.2}, "rev-vdW-DF2 against r²SCAN+rVV10": {"on_each_member's_sign": {"agree": 2, "disagree": 0, "too_close_to_tell": 1}, "on_each_pair's_order": {"agree": 3, "disagree": 0}, "mean_difference": 0.147, "mean_absolute_difference_as_percent_of_the_mean_size": 33.8, "mean_absolute_difference_in_changes_between_members_as_percent_of_their_mean_size": 10.8}, "ωB97M-V against r²SCAN+rVV10": {"on_each_member's_sign": {"agree": 3, "disagree": 0}, "on_each_pair's_order": {"agree": 3, "disagree": 0}, "mean_difference": 0.0533, "mean_absolute_difference_as_percent_of_the_mean_size": 12.3, "mean_absolute_difference_in_changes_between_members_as_percent_of_their_mean_size": 0.8}, "RPBE against r²SCAN+rVV10": {"on_each_member's_sign": {"agree": 1, "disagree": 1, "too_close_to_tell": 1}, "on_each_pair's_order": {"agree": 3, "disagree": 0}, "mean_difference": 0.77, "mean_absolute_difference_as_percent_of_the_mean_size": 177.7, "mean_absolute_difference_in_changes_between_members_as_percent_of_their_mean_size": 45.0}}}]}